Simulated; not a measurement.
{"series": "Selective deposition: Si(NCO)₄ [tetrakis(isocyanato)silane], after BuSH [butanethiol], on two surfaces. The first is each member in turn, and the second is amorphous SiO₂ with 4.1 OH per nm²", "what_changes": "the first surface", "about": "These values are gathered from the members' own records, and the series may have further members that aren't given here. A pair of members is compared in the methods that have both. The methods disagree on it if two put it in opposite orders, each by more than any stated margin, and it's otherwise too close to tell if one is within that margin. Signs are counted likewise. A percentage is null where the mean size is within the margin. Agreement between methods doesn't show that they're right.", "quantities": [{"quantity": "the inhibitor's binding energy on the first clean surface less that on the second, in eV, which is negative where the first binds it more strongly", "methods_and_checks": ["Plane-wave PAW DFT, on periodic slabs. Learned potentials quenched any glass and proposed the poses and paths, and r²SCAN+rVV10 refined the lowest, so it gives the structures, bond lengths and charges. The other functionals' energies are single points on those structures, with hybrids only where the slab has a gap. A lower pose or path may exist, and only a few sorts of first reaction were searched. This method's transition states missed our check against measurements: r²SCAN+rVV10 put 18 of 19, mostly of small molecules on silicon and metals, lower against the gas than experiments do, and was off by 0.38 eV on average (76% of their mean size, or 3.7 decades in a rate at 250 °C), and rev-vdW-DF2 by 0.30 eV (59%). A second check judged r²SCAN+rVV10's mean errors by pass marks that we fixed beforehand. Its measurements are mostly of small molecules, and its desorptions mostly of weakly bound ones, near 200 K. The 55 free-energy barriers to desorption from metals were 22% off, mostly too high, which passes, but is no better than guessing one value for all (rev-vdW-DF2 was 30% off, mostly too low, and misses). Without Au and Ag r²SCAN+rVV10's error is 32%, which would miss. The 31 on bare oxides and graphite were 18% off, which passes (rev-vdW-DF2 was 29% off, and misses). The 20 prefactors of desorption were 1.5 decades off, mostly too high, which only just passes, but is no better than guessing one value for all. The 16 free-energy barriers to a first reaction on metals were 26% off, mostly too low, which misses (rev-vdW-DF2 was 26% off, mostly too low, and misses). The 14 free-energy barriers to a layer's decomposition on metals were 51% off, mostly too high, which misses, and is no better than guessing one value for all (rev-vdW-DF2 was 50% off, and misses). The worst was four times too high, in a perfect layer that left its fragments no free site, and 3 more layers gave no value. The 10 chances that a precursor reacts at a collision were 4.2 decades off, too high in 8, which misses, and is no better than guessing one value for all (rev-vdW-DF2 was 4.0 decades off, too high in 8, and misses). About half of those references are our estimates from the dose that saturates a face, whereas the calculation is for its best site. The 12 chances that H₂ or CH₄ reacts at a collision with a metal were 1.6 decades off, too high in 12, which passes (rev-vdW-DF2 was 1.0 decades off, too high in 10, and passes). The 43 full layers' densities were 27% off, which misses. On metals the outcome was right for 42 of 43 molecules that react on heating, and 18 of 27 that leave whole, which misses. Another 5 of its slowest cases hadn't ended. No rate was checked for a precursor of Mo, Ru or Hf, on a native oxide, or for any precursor on a layer. These are calculated steps on ideal slabs, and no forecast of whether or where a film grows, even where the methods agree. A rule that we built on such steps called 22 of 50 published cases of selective deposition rightly (44%), where always saying “no selectivity” gets 25."], "members": [{"member": "bare Cu(111)", "r²SCAN+rVV10": -0.2, "rev-vdW-DF2": -0.01, "optB88-vdW": 0.15}, {"member": "bare Mo(110)", "r²SCAN+rVV10": -1.11, "rev-vdW-DF2": -0.96, "optB88-vdW": -0.7}], "agreement": {"margin": 0.05, "all methods": {"on_each_member's_sign": {"agree": 1, "disagree": 1}, "on_each_pair's_order": {"agree": 1, "disagree": 0}}, "rev-vdW-DF2 against r²SCAN+rVV10": {"on_each_member's_sign": {"agree": 1, "disagree": 0, "too_close_to_tell": 1}, "on_each_pair's_order": {"agree": 1, "disagree": 0}, "mean_difference": 0.17, "mean_absolute_difference_as_percent_of_the_mean_size": 26.0, "mean_absolute_difference_in_changes_between_members_as_percent_of_their_mean_size": 4.4}, "optB88-vdW against r²SCAN+rVV10": {"on_each_member's_sign": {"agree": 1, "disagree": 1}, "on_each_pair's_order": {"agree": 1, "disagree": 0}, "mean_difference": 0.38, "mean_absolute_difference_as_percent_of_the_mean_size": 58.0, "mean_absolute_difference_in_changes_between_members_as_percent_of_their_mean_size": 6.6}}}]}